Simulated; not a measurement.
{"formula": "YPt2In7", "space_group": "I4/mmm", "property": "relaxed structure and formation energy", "method": {"name": "r²SCAN", "program": "dft", "known_error": "On alloys and other crystals with few anions or none in our tests, it missed measured formation enthalpies by 0.05 eV per atom and volumes by 1.5% on average. Its competing phases and elements may have used one too. Put on one zero, their energies agreed within 0.13 meV per atom in nine of ten, but about one magnetic run in fifty ended in another state."}, "notes": ["A learned potential took the relaxation's first steps, and DFT finished it. No distortion of lower symmetry was looked for, except any that an order of spins or orbitals brings, so the crystal may be unstable against one.", "The values with spin–orbit coupling rest on a further run, with no atom moved. All the others leave it out.", "The hull is built from a list of measured and predicted phases of these elements, in the same method. Most of those were relaxed by a learned potential and then loosely by DFT, which in a few left the potential's cell as it was.", "In our tests the cohesive energies of 22 transition metals missed by 0.4 eV per atom on average, and a compound carries its elements' errors in proportion.", "The states at the Fermi level are averaged over about 0.1 eV.", "A label such as In1 counts that element's sites, in the structure's order.", "The formation energy is relative to hcp Y (ferromagnetic in r²SCAN, unlike the real metal; the moments lower that metal by about 40 meV per Y atom), fcc Pt and tetragonal In.", "Our list of phases has no other structure of this formula, so none was compared."], "values": {"formation_energy_eV_per_atom": -0.588, "energy_above_hull_meV_per_atom": 0, "cohesive_energy_eV_per_atom": 3.81, "band_gap_eV": 0.0, "states_at_fermi_level_per_eV_per_atom": 0.3, "unenhanced_sommerfeld_coefficient_mJ_per_K2_per_mol_of_atoms": 0.7, "density_g_per_cm3": 9.32, "volume_Å3_per_atom": 22.85, "magnetic_order": "none", "formation_energy_with_spin_orbit_eV_per_atom": -0.579, "band_gap_with_spin_orbit_eV": 0.0, "states_at_fermi_level_with_spin_orbit_per_eV_per_atom": 0.3, "dimensions_of_bonding": 3, "is_polar": false, "nearest_neighbours_Å": {"Pt–In": 2.73, "In–In": 3.12, "Y–In": 3.24}, "neighbours": {"Y": "12 In (8 at 3.24 and 4 at 3.25 Å) [cuboctahedron]", "Pt": "8 In (4 at 2.73 and 4 at 2.83 Å) [cube]", "In1": "8 In at 3.24 Å and 4 Y at 3.25 Å [cuboctahedron]", "In2": "4 Pt at 2.83 Å and 6 In (2 at 3.12 and 4 at 3.25 Å)", "In3": "2 Pt at 2.73 Å (115° apart), 7 In (1 at 3.12, 2 at 3.24 and 4 at 3.25 Å) and 2 Y at 3.24 Å"}, "shortest_distances_of_other_pairs_Å": {"Y–Pt": 3.76}, "lowest_mixture_of_other_formulas": [{"formula": "PtIn2", "space_group": "Fm-3m", "share_of_atoms": 0.6, "formation_energy_eV_per_atom": -0.608, "structure_is_from": "the Materials Project"}, {"formula": "YIn3", "space_group": "Pm-3m", "share_of_atoms": 0.4, "formation_energy_eV_per_atom": -0.528, "structure_is_from": "the Materials Project"}], "energy_above_that_mixture_meV_per_atom": -12}, "structure": {"cell": {"a": 4.599, "c": 21.607}, "sites": [["Y", "2a", 0, 0, 0], ["Pt", "4e", 0, 0, 0.1739], ["In", "2b", 0, 0, 0.5], ["In", "4d", 0, 0.5, 0.25], ["In", "8g", 0, 0.5, 0.1058]], "relaxed_in": "r²SCAN", "before_relaxation": {"source": "a guess, made by putting other elements into another crystal's structure, and relaxing or resizing it with learned potentials", "space_group": "I4/mmm", "cell": {"a": 4.622, "c": 21.41}, "sites": [["Y", "2a", 0, 0, 0], ["Pt", "4e", 0, 0, 0.1733], ["In", "2b", 0, 0, 0.5], ["In", "4d", 0, 0.5, 0.25], ["In", "8g", 0, 0.5, 0.1058]]}}, "notes_on_the_results": {"notes": ["The relaxed crystal is itself among the listed phases, one built by analogy with a form of CePt₂In₇.", "No lower state came from starting with parallel spins."]}, "run_times": {"relaxation_and_ground_state": ["The learned potential PET-MAD, first guess at the structure, which DFT may not use (10 atoms): 7 s on 4 vCPUs (AMD EPYC).", "r²SCAN single point, 5 runs (10 atoms): from 10 s (144 k-points, light settings) to 21 s (512 k-points) on 4 vCPUs (AMD EPYC), summing to 75 s.", "r²SCAN relaxation (10 atoms, 243 k-points, 5 steps): 9 s on 16 vCPUs (AMD EPYC).", "r²SCAN single point with band energies (10 atoms, 243 k-points, bands at 127 k-points): 10 s on 16 vCPUs (AMD EPYC).", "r²SCAN single point with density of states (10 atoms, 147 k-points, 1,176-point k-mesh for the density of states): 12 s on 16 vCPUs (AMD EPYC).", "r²SCAN+SOC single point with density of states (10 atoms, 147 k-points, 1,176-point k-mesh for the density of states): 27 s on 16 vCPUs (AMD EPYC).", "Together these used 21 vCPU-minutes."]}}